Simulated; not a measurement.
{"formula": "Ti4CuSnC2", "space_group": "P-6m2", "property": "magnetic ground state among collinear orders", "method": {"name": "r²SCAN", "program": "dft", "known_error": "On metals with no moment on V to Ni or in an f shell in our tests, it told rightly whether a magnet has a net moment or is an antiferromagnet in 4 of 7, gave moments to 7 of 18 that have no magnetic order, and made weak magnets' moments several times too large. Its competing phases and elements may have used any of our builds. Put on one zero, their energies agreed within 0.13 meV per atom in nine of ten, but about one magnetic run in fifty ended in another state."}, "notes": ["The moments are spins alone, and a site's is that within a sphere whose radius is about 0.4 of its atom's shortest bond.", "A label such as Ti2 counts that element's sites, in the structure's order.", "The values with spin–orbit coupling rest on a further run, with no atom moved and the spins started along c. All the others leave it out."], "caution": "Some of these results are doubtful; see the notes after them.", "structure": {"cell": {"a": 3.099, "c": 13.359}, "sites": [["Ti", "2g", 0, 0, 0.3246], ["Ti", "2h", "1/3", "2/3", 0.1528], ["Cu", "1a", 0, 0, 0], ["Sn", "1d", "1/3", "2/3", 0.5], ["C", "2i", "2/3", "1/3", 0.2399]], "relaxed_in": "r²SCAN", "starting_structure": "a calculated one from the Open Quantum Materials Database"}, "values": {"magnetic_order": "ferromagnetic", "kind_of_order_is_decided_in_this_method": false, "net_moment_μB_per_formula_unit": 0.69, "magnetisation_T": 0.072, "site_moments_μB": {"Ti2": 0.13, "Cu": 0.06}, "spin_polarisation_at_fermi_level_percent": -20, "with_spin_orbit": {"net_spin_moment_μB_per_formula_unit": 0.8}, "without_it_on_the_same_k_points": {"net_spin_moment_μB_per_formula_unit": 0.81}, "list_of_orders": [{"order": "parallel spins", "energy_meV_per_magnetic_atom": 0}, {"order": "no moments", "energy_meV_per_magnetic_atom": 6.0}]}, "ground_state": {"method": "r²SCAN", "program": "dft", "energy_above_hull_meV_per_atom": 90}, "notes_on_the_results": {"notes": ["By their coarse meshes of k-points, the list's energies can be several meV off.", "The polarisation is averaged over about 0.1 eV, and is negative since it favours the minority spin.", "The magnetic order is undecided, since a rougher run with opposed spins, which are slight within the atomic spheres, ended near or below parallel spins and wasn't followed up. The values are for the lowest of the other states. DFT often gives a metal weak moments that the real one lacks, so this one's may not be real.", "No state is clearly lower than this one, of those found from six collinear starts. The list's distances and energies, per magnetic atom, are from rougher runs with fewer k-points, on the structure relaxed from parallel spins. With the two compared states relaxed and with the full k-points, the best other state lies 8.0 meV per magnetic atom higher. One rougher run, whose opposed spins are slight within the atomic spheres, ended 0.3 meV per magnetic atom below parallel spins, and isn't counted among the other states. So parallel spins may lead by less or not at all. The atoms that count as magnetic here are half of the Ti."]}}